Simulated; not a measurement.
{"formula": "Bi(SeO3)Cl", "space_group": "Pnma", "property": "lattice thermal conductivity", "of": {"temperature_K": 600}, "method": {"name": "the phonons' Boltzmann equation with three-phonon, four-phonon and isotope scattering, and wave-like tunnelling between branches, on forces from r²SCAN", "program": "The DFT code, phono3py 4.13 and FourPhonon 1.3, with our own scripts for the force constants", "known_error": "In our tests near 300 K, some in PBEsol, crystals that were too anharmonic for this method or had imaginary modes came out at 0.3 to 4 times the measured value."}, "notes": ["Wavevectors q are in the reciprocal axes of the conventional cell.", "The vibrations are calculated without spin–orbit coupling, which can shift them with such heavy atoms.", "The remaining notes are on the crystal's structure and ground state.", "With spin–orbit coupling a gap in r²SCAN is usually too narrow, so it needn't be nearer the real one than the gap without."], "caution": "Some of these results are doubtful; see the notes after them.", "values": {"conductivity_W_per_m_K": null}, "structure": {"cell": {"a": 11.904, "b": 5.336, "c": 7.006}, "sites": [["Bi", "4c", 0.0497, 0.25, 0.2049], ["Se", "4c", 0.2886, 0.25, 0.5131], ["Cl", "4c", 0.4395, 0.25, 0.8913], ["O", "4c", 0.2302, 0.25, 0.2923], ["O", "8d", 0.1166, 0.5112, 0.976]], "relaxed_in": "r²SCAN", "starting_structure": "a measured one from the Crystallography Open Database"}, "ground_state": {"method": "r²SCAN", "program": "dft", "energy_above_hull_meV_per_atom": 0, "magnetic_order": "none"}, "notes_on_the_results": {"notes": ["The conductivity isn't settled, since at 600 K the calculated widths of its phonons are on average 13.8% of their frequencies, and we trust this perturbation theory only up to 8%. The fitted force constants give no imaginary phonon.", "The solution itself came to 0.73 W/(m K), as a mean over directions. That and the figures below may be far off, and count as no values. In our tests, crystals that were too anharmonic mostly came out at 0.4 to 0.9 times their measured conductivities, but CuI at 4 times. The force constants were fitted to the forces in 58 randomly displaced supercells, with Born charges found by perturbation theory with r²SCAN.", "By direction, the solution came to 0.73 W/(m K) along a, 0.90 along b and 0.56 along c.", "The heat capacity is 2.10 MJ/(m³ K). In displacements as large as classical thermal motion's, the cubic forces are 22% of the harmonic ones. The strongest bonds set that figure, which says little of a loosely held atom. Over all the modes, most of which carry little heat, the phonons' widths are on average 13.8% of their frequencies. Four-phonon collisions make 28% of the scattering of those that carry the heat.", "Half of the heat is carried by phonons below 38 cm⁻¹, and nine tenths below 370, in a spectrum that reaches 832 and whose widest gap runs from 528 to 624. Half is carried by free paths of over 2.0 nm, in modes that hold 1.5% of the heat capacity. Half is carried by phonons that are faster than 1.7 km/s, and half by those that live longer than 1.2 ps. These medians follow whichever modes still carry the heat, so more scattering can raise them.", "By frequency, in steps of 100 cm⁻¹ from zero, the shares of the heat are 72, 12, 5, 3, 1, 1 and 3%, with 4% above 700. By branch, counted from the lowest at each wavevector, the first 6 carry 22, 17, 14, 4, 3 and 1%, and the other 66 together 39%.", "These are the 8 modes with the largest shares of the heat on this mesh of 315 wavevectors, each with its number of equivalent wavevectors, its frequency, speed and lifetime, and their joint share: branch 3 at q = (1/5, 0, 0), ×2, 18 cm⁻¹, 3.1 km/s, 9.7 ps, 2.7%; branch 2 at q = (1/5, 0, 0), ×2, 15 cm⁻¹, 2.6 km/s, 13 ps, 2.5%; branch 1 at q = (2/5, 0, 1/7), ×4, 18 cm⁻¹, 2.9 km/s, 6.2 ps, 2.5%; branch 1 at q = (1/5, 0, 0), ×2, 11 cm⁻¹, 1.9 km/s, 23 ps, 2.5%; branch 3 at q = (1/5, 1/9, 0), ×4, 32 cm⁻¹, 3.3 km/s, 3.1 ps, 2.1%; branch 1 at q = (1/5, 1/9, 1/7), ×8, 15 cm⁻¹, 1.8 km/s, 5.9 ps, 2.0%; branch 2 at q = (0, 1/9, 0), ×2, 13 cm⁻¹, 1.9 km/s, 13 ps, 1.8%; branch 2 at q = (0, 0, 1/7), ×2, 17 cm⁻¹, 2.3 km/s, 9.1 ps, 1.8%. The modes nearest Γ also stand for the longer waves that the mesh misses, so their shares, and those of the lowest frequencies, depend on the mesh. The four-phonon rates are sampled at random, so the lifetime and share of a mode that is scattered mostly that way can be far off.", "It would be 19% higher without four-phonon scattering, the same with one isotope of each element, and 1% lower by relaxation times, which treat every collision as resisting the flow. Tunnelling between modes gives 58% of it, or 0.42 W/(m K), which is left out of the shares of the heat above. Our own correction for the longest sound waves, which phono3py's mesh samples poorly, gives 5% of the conductivity. In grains of 100 nm, whose walls scatter every phonon, it is 0.71 W/(m K), or 97% as much. That includes 0.42 W/(m K) of tunnelling, which was calculated again with the walls' scattering added to the modes' widths. Of the heat in those grains, tunnelling aside, half is carried below 42 cm⁻¹ and nine tenths below 377, and the lowest three branches carry 49%. With tunnelling, the conductivity within such a grain is 0.70 W/(m K) along a, 0.88 along b and 0.55 along c. Tunnelling isn't calculated again for the mean values without four-phonon scattering and with one isotope of each element, but is held at 0.42 W/(m K).", "By the fitted force constants, the lowest optical mode at Γ is 37 cm⁻¹, moving the atoms mostly along b, with 79% of its kinetic energy on Bi and 13% on Se; and the lowest mode of the waves that double the cell, at q = (1/2, 0, 0), is 26 cm⁻¹, moving the atoms mostly along b, with 65% of its kinetic energy on Bi, 21% on Se and 10% on O. Under 40 cm⁻¹ the fit can be off by tens of cm⁻¹, and can hide a weak instability. A mode can be low because its atoms are heavy, so these shares needn't show which atom is held most loosely.", "At 600 K its phonons are strongly damped. Heat then also shifts their frequencies, which is left out, and can change the value by a third or more.", "A separate calculation of its harmonic spectrum, by frozen waves, found no imaginary mode at its own wavevectors.", "The remaining notes are on the crystal's structure and ground state.", "The crystal's relaxation began in space group Pna2_1 with 24 atoms in the primitive cell, and ended within 0.03 Å of the higher symmetry of space group Pnma.", "Without spin–orbit coupling, a wide gap in r²SCAN of an oxide of Bi is typically within about 10% of the measured edge of absorption."]}, "run_times": {"this_property": ["Drawing of randomly displaced supercells: 3 s on 4 vCPUs (AMD EPYC).", "r²SCAN single point, 54 runs: from 6 s (96 atoms, 2 k-points) to 44 s (120 atoms, 6 k-points) on 16 vCPUs, summing to 14 min.", "r²SCAN single point, 8 runs (72 atoms, 2 k-points): 13 to 22 s each on 4 vCPUs, summing to 2.5 min.", "r²SCAN DFPT permittivity and Born charges with their ground state (24 atoms, 24 k-points, further k-points of its own for the field's response): 29 s on 16 vCPUs (AMD EPYC).", "phono3py and FourPhonon, phonon Boltzmann transport with three-phonon scattering and randomly sampled four-phonon processes, after a fit of force constants to given forces (24 atoms, 315 three-phonon q-points): 4.9 min on 16 vCPUs (Intel Xeon).", "Together these used 5.2 vCPU-hours."]}}